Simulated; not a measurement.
{"series": "Crystals of Al and W", "what_changes": "the composition, and with it the structure", "about": "These values are gathered from the members' own records, and the series may have further members that aren't given here. A pair of members is compared in the methods that have both. The methods disagree on it if two put it in opposite orders, each by more than any stated margin, and it's otherwise too close to tell if one is within that margin. Signs are counted likewise. A percentage is null where the mean size is within the margin. Agreement between methods doesn't show that they're right.", "quantities": [{"quantity": "the static energy of formation from the elements, in eV an atom", "methods_and_checks": ["Plane-wave PAW DFT, with no Hubbard U or spin–orbit coupling. rev-vdW-DF2 made the structures, and the other functionals are single points on those. Each energy had a search for lower electronic states, and is extrapolated to no smearing. optB88-vdW is close kin to rev-vdW-DF2, so their agreement shows little, and RPBE has no dispersion, which leaves layered and molecular crystals strained or unbound. Against 26 measured enthalpies of formation of silicides and aluminides, the mean absolute error was 0.032 eV an atom (5.9% of the mean size) in rev-vdW-DF2, 0.046 (8.6%) in r²SCAN+rVV10, 0.049 (9.1%) in optB88-vdW and 0.026 (4.8%) in RPBE. In rev-vdW-DF2, 226 differences between them of over 0.1 eV an atom (0.29 on average) were 15% off, and 100% had the right sign. So rev-vdW-DF2 met our pass mark (0.07 eV an atom and 15%, with differences under 50% off and 85% right in sign). Other solids weren't checked."], "members": [{"member": "WAl12 in Im-3 (204)", "rev-vdW-DF2": -0.085, "r²SCAN+rVV10": -0.064, "optB88-vdW": -0.103, "RPBE": -0.074}, {"member": "WAl5 in P6_322 (182)", "rev-vdW-DF2": -0.152, "r²SCAN+rVV10": -0.174, "optB88-vdW": -0.16, "RPBE": -0.151}, {"member": "WAl4 in Cm (8)", "rev-vdW-DF2": -0.151, "r²SCAN+rVV10": -0.144, "optB88-vdW": -0.174, "RPBE": -0.143}], "agreement": {"margin": 0.01, "all methods": {"on_each_member's_sign": {"agree": 3, "disagree": 0}, "on_each_pair's_order": {"agree": 2, "disagree": 1}}, "r²SCAN+rVV10 against rev-vdW-DF2": {"on_each_member's_sign": {"agree": 3, "disagree": 0}, "on_each_pair's_order": {"agree": 2, "disagree": 0, "too_close_to_tell": 1}, "mean_difference": 0.002, "mean_absolute_difference_as_percent_of_the_mean_size": 12.9, "mean_absolute_difference_in_changes_between_members_as_percent_of_their_mean_size": 64.2}, "optB88-vdW against rev-vdW-DF2": {"on_each_member's_sign": {"agree": 3, "disagree": 0}, "on_each_pair's_order": {"agree": 2, "disagree": 0, "too_close_to_tell": 1}, "mean_difference": -0.0163, "mean_absolute_difference_as_percent_of_the_mean_size": 12.6, "mean_absolute_difference_in_changes_between_members_as_percent_of_their_mean_size": 22.4}, "RPBE against rev-vdW-DF2": {"on_each_member's_sign": {"agree": 3, "disagree": 0}, "on_each_pair's_order": {"agree": 2, "disagree": 0, "too_close_to_tell": 1}, "mean_difference": 0.00667, "mean_absolute_difference_as_percent_of_the_mean_size": 5.2, "mean_absolute_difference_in_changes_between_members_as_percent_of_their_mean_size": 14.9}}}]}